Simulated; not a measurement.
{"formula": "Ca2YPt4Ge3", "space_group": "P-4m2", "property": "optical response and colour of a metal", "method": {"name": "r²SCAN", "program": "dft", "known_error": "In our tests on 21 metals, its reflectance near 633 nm missed the measured one by 4 percentage points in the median, but by 19 to 28 in copper, TiN and AuAl₂, and in an earlier test by 38 in VN."}, "notes": ["The spectrum is that of independent particles, without local fields or spin–orbit coupling. The free electrons' damping isn't calculated, but taken as 0.1 eV. The transitions between bands are smeared by 0.1 eV, and their lifetimes, which would smooth peaks and dips, are left out.", "A reflectance is a flat surface's at normal incidence, and the colour is that of its mirror reflection in daylight. They and ε are means over polarisations. The film is free-standing and has that mean ε, and the sunlight is AM1.5G. The sphere is far smaller than the wavelength, and a value for a range is a mean over photon energy. The dip is the lowest clear local minimum from 390 to 750 nm, and its place is only rough.", "The lowest plasmon is taken as the first energy at which ε₁ rises through zero with an ε₂ under 2, or under 5 if that zero is sharp. The strongest peak of energy loss can lie far higher. Over 8 eV ε₁ often grazes zero, so the plasmon can be many eV wide, and another zero could have counted. Its energy hasn't been tested against measurement."], "structure": {"cell": {"a": 4.272, "c": 11.043}, "sites": [["Ca", "2g", 0, 0.5, 0.2729], ["Y", "1a", 0, 0, 0], ["Pt", "1c", 0.5, 0.5, 0.5], ["Pt", "1d", 0, 0, 0.5], ["Pt", "2g", 0, 0.5, 0.8405], ["Ge", "1b", 0.5, 0.5, 0], ["Ge", "2g", 0, 0.5, 0.622]], "relaxed_in": "r²SCAN", "starting_structure": "a calculated one from the Alexandria database"}, "values": {"unscreened_plasma_energy_of_free_electrons_eV": 3.53, "least_unscreened_plasma_energy_over_polarisations_eV": 3.02, "polarisation_of_plasmon_and_onset": "across c", "lowest_plasmon_eV": 14.51, "interband_onset_eV": null, "reflectance_percent": {"450 nm": 40, "550 nm": 47, "633 nm": 43, "650 nm": 45}, "permittivity_at_633_nm": {"ε1": -1.7, "ε2": 9.6}, "dip_in_reflectance": {"wavelength_nm": 470, "reflectance_percent": 39}, "interband_ε2": {"0.5 eV": 75, "0.75 eV": 45, "1 eV": 32, "1.25 eV": 21, "1.5 eV": 19, "2 eV": 9.4, "3 eV": 12, "5 eV": 7.0}, "plasmonic_quality_−ε1/ε2_at_633_nm": 0.18, "colour_CIELAB": {"L*": 73, "a*": -4, "b*": 5, "C*": 6}, "sunlight_absorbed_by_an_opaque_piece_percent": 45, "daylight_through_a_10_nm_film_percent": 41, "width_of_hyperbolic_range_eV": 0.0, "absorption_of_a_small_sphere_in_water_um2_per_um3": {"400 to 700 nm": 19, "700 to 1350 nm": 8.5}, "mean_interband_ε2_from_800_to_2500_nm": 35}, "ground_state": {"method": "r²SCAN", "program": "dft", "energy_above_hull_meV_per_atom": 109, "magnetic_order": "none"}, "notes_on_the_results": {"notes": ["The free electrons' plasma energy is 3.53 eV (3.8 across c and 3.0 along c). The plasmon is given for light polarised across c, where the crystal conducts best. That polarisation's ε₁ first rises through zero at 1.76 eV, but with an ε₂ of 8.4 that is too damped to count as a plasmon. The lowest zero that is sharp, or has little loss, is the plasmon at 14.51 eV.", "Up to 8 eV, the mean ε₂ of the transitions between bands has a local peak of 12 at 3.0 eV. For light polarised across c, the ε₂ of the transitions between bands is already over 1 at 0.3 eV, the lowest energy that is looked at, so no onset is given. A clear window, in which it stays under 1 just above the plasmon, is looked for only where the plasmon lies under 5 eV.", "At 633 nm, by axis, ε is 2.7 + 7.4i across c and −11 + 14i along c. Depending on the polarisation, it reflects 32% across c and 66% along c, a contrast of 35 points by the unrounded values.", "The absorption of a small sphere of it in water has no strong, clear peak between 0.5 and 5 eV, but rises to 62 μm² per μm³ by 5 eV. The sphere's plasmon needs ε₁ near −3.5 and a small ε₂.", "From 1.76 eV to 3.59 eV, ε₁ is negative for one polarisation and positive for another, and that is the widest of several such stretches. But to count as hyperbolic it has to be larger in size than ε₂ in both, and no such range is 0.05 eV wide. Within that stretch it comes nearest at 2.54 eV, where ε is 5.5 + 8.7i across c and −4.4 + 6.7i along c."]}, "run_times": {"this_property": ["r²SCAN single point with independent-particle optics (10 atoms, 294 k-points, 147-point k-mesh for the optics, 170 bands, k·p interpolation between the k-points): 2.4 min on 4 vCPUs (Intel Xeon)."]}}